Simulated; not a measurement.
{"formula": "Cs2SnI6", "space_group": "Fm-3m", "property": "the electronic and static permittivities, Born charges and optical vibrations at Γ", "method": {"name": "the dielectric response, starting from the crystal as relaxed in r²SCAN", "program": "our DFT code", "run_in": "r²SCAN", "as_run": ["Our DFT code calculated the response to a field and the vibrations at Γ by perturbation theory in r²SCAN, for the relaxed crystal."], "by_quantity": ["birefringence: r²SCAN, of the electrons alone, at long wavelengths; in size", "refractive index: r²SCAN, of the electrons alone, at long wavelengths"], "in_general": "Perturbation theory gives the electronic permittivity and, except in most magnets, the Born charges. Where it can't take the ground state's functional, another stands in. Harmonic vibrations give the ions' part. Against measurements, r²SCAN's electronic permittivity was typically 5% off (HSE06's 2%), at worst 31% high or 66% low, and the top frequency 3%. Across 120 crystals, r²SCAN's static permittivity was typically 4% off below 20, and 21% above. Our DFT code gives the electrons' response and force constants. A repeat uses VASP. Our own scripts take slopes where runs give only forces or Berry phases, impose symmetry and sum rules, find the modes, and apply Gonze and Lee's formulas.", "caveats": ["In our tests r²SCAN's ε∞ was 7% above measurement in GaAs, but 29% in Cu₂O, whose band edge has d states."]}, "notes": ["Our DFT code calculated the response to a field and the vibrations at Γ by perturbation theory in r²SCAN, for the relaxed crystal."], "caution": "Some of these results are doubtful; see the notes after them.", "structure": {"cell": {"a": 11.839}, "sites": [["Cs", "8c", 0.25, 0.25, 0.25], ["Sn", "4a", 0, 0, 0], ["I", "24e", 0.2437, 0, 0]], "relaxed_in": "r²SCAN", "starting_structure": "a measured one from the Crystallography Open Database"}, "values": {"electronic_permittivity": 4.21, "static_permittivity": 7.7, "refractive_index": 2.051, "birefringence": 0, "lowest_optical_vibration_at_Γ_in_cm⁻¹": 12, "highest_vibration_at_Γ_without_the_longitudinal_shift_in_cm⁻¹": 158, "highest_vibration_at_Γ_with_the_longitudinal_shift_in_cm⁻¹": 173}, "notes_on_the_results": {"notes": ["Electronic permittivity ε∞, with the ions held: 4.21. Well below the gap and above the vibrations, the mean gives a refractive index of 2.051. In r²SCAN, whose gaps are usually too narrow, the least direct gap is only 0.46 eV, so the index and the figures that follow from it may be too large. In our tests r²SCAN's ε∞ was 7% above measurement in GaAs, but 29% in Cu₂O, whose band edge has d states.", "Born charges in e, as means over directions: Cs +1.35, Sn +3.60, I −1.05 (principal values −1.82, −0.66 and −0.66).", "Static permittivity, with the ions free and the cell held: 7.75. Of the 3.54 that the ions add to the mean, 2.66 comes from the vibration at 38 cm⁻¹ (kinetic energy 76% Cs and 19% I) and 0.77 from that at 158 cm⁻¹ (71% Sn and 29% I). The polar vibrations' mean frequency, weighted by what each adds and taken over inverse squares, is 43 cm⁻¹.", "Optical vibrations at Γ, without the longitudinal shift, in cm⁻¹: 12 (×3), 35 (×3), 38* (×3), 50 (×3), 72 (×3), 82* (×3), 92 (×2), 124, 158* (×3). Those marked * are infrared-active. The lowest one's kinetic energy is 100% I, and the highest one's 71% Sn and 29% I. With the field that a long polar wave brings, the highest frequency in any direction is 173 cm⁻¹.", "The lowest frequency is too near zero to tell whether the crystal would distort, since for such a vibration a real one under 20 cm⁻¹ can't be told from an imaginary one."], "on_the_method": {"caveats": ["In r²SCAN, whose gaps are usually too narrow, the least direct gap is only 0.46 eV, so the index and the figures that follow from it may be too large.", "The lowest frequency is too near zero to tell whether the crystal would distort, since for such a vibration a real one under 20 cm⁻¹ can't be told from an imaginary one."]}}, "run_times": {"this_calculation": ["Our DFT code, r²SCAN DFPT Γ-point phonons, permittivity and Born charges with their ground state (9 atoms, 5×5×5 k-mesh, 5×5×5 k-mesh for the density and further k-points of its own for the field's response): 1.7 min on 16 vCPUs (Intel Xeon)."]}}